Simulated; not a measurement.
{"formula": "YRu2Zn20", "space_group": "Fd-3m", "property": "surface energy and work function", "of": {"face": "(1 1 0)", "terminations": ["4.5 Zn (out of 5 Zn), with 2 Zn at 0.98 Å beneath it as cut", "0.5 Zn (out of 5 Zn), with YRuZn5 at 1.31 Å, 5 Zn at 2.65 Å and 2 Zn at 3.63 Å beneath it as cut"]}, "method": {"name": "r²SCAN on a slab", "program": "dft", "known_error": "In our r²SCAN tests, work functions were 0.2 eV too low on average and up to 0.7 (37 faces of 16 crystals), and five elements' mean surface energies within 21% of measurement; compounds' are untested."}, "notes": ["The surface stress is rough: in our test on one face of a metal, it went from 0.8 to 1.9 N/m with the mesh and the thickness.", "The cut shares one plane's atoms unevenly between the two sides, and a face that ends in a whole plane can have very different values.", "The slab's two sides differ, so its energy and stress are their means, and any pair of numbers is in the order of the terminations.", "The slab is bare and stoichiometric. A learned potential (PET-OMat) chose its cut and starting positions, from which r²SCAN relaxed it, with its middle held. A reconstruction may have been missed, and no other thickness was tried."], "values": {"mean_surface_energy_J_per_m2": 1.4, "work_function_eV": [4.29, 3.83], "mean_tensile_surface_stress_averaged_over_directions_N_per_m": 1.0, "outer_atoms_move_out_from_slab_middle_A": [{"Zn": {"least": -0.38, "greatest": -0.03}}, {"Zn": -0.33}]}, "structure": {"origin_choice": 2, "cell": {"a": 14.063}, "sites": [["Y", "8a", 0.125, 0.125, 0.125], ["Ru", "16d", 0.5, 0.5, 0.5], ["Zn", "16c", 0, 0, 0], ["Zn", "48f", 0.4882, 0.125, 0.125], ["Zn", "96g", 0.0592, 0.0592, 0.3253]], "relaxed_in": "r²SCAN", "starting_structure": "a calculated one from the Materials Project", "slab": {"atoms": 138, "thickness_A": 14.9, "surface_cell": {"a": 9.94, "b": 14.06, "gamma": 90.0}}}, "ground_state": {"method": "r²SCAN", "program": "dft", "energy_above_hull_meV_per_atom": 8, "magnetic_order": "none"}, "notes_on_the_results": {"notes": ["Relaxing forms new Zn–Zn bonds of 2.77 Å in place of severed ones.", "The cut breaks 41.5 Zn–Zn (2.62 to 3.00 Å), 7.9 Ru–Zn (2.49 to 2.72 Å) and 7.9 Y–Zn (3.04 to 3.11 Å) bonds per nm², for the two new faces together.", "Another cut of this face gives 1.38 J/m², as the mean of its two sides.", "Another cut of this face gives 1.52 J/m²."]}, "run_times": {"this_property": ["The learned potential PET-OMat, first guess at the structure, which DFT may not use (46 atoms): 10 s on 4 vCPUs (Intel Xeon).", "The learned potential PET-OMat, screening and relaxations of candidate slabs, 5 runs: from 9 s (at most 112 atoms) to 2.0 min (at most 162 atoms, 2 faces) on 16 vCPUs, summing to 6.9 min.", "r²SCAN relaxation in a fixed cell, 7 runs (cell with vacuum): from 68 s (92 atoms, 16 k-points, 5 steps) to 8.0 min (138 atoms, 12 k-points, 7 steps) on 16 vCPUs, summing to 27 min.", "r²SCAN single point, 10 runs: from 1.8 min (46 atoms, 288 k-points) to 7.7 min (138 atoms, 24 k-points, cell with vacuum) on 16 vCPUs, summing to 38 min.", "Together these used 19 vCPU-hours.", "These runs were for 7 cuts of its faces together."]}}